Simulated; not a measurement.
{"formula": "Pd3S8", "space_group": "R-3", "property": "electron–phonon coupling and superconductivity", "method": {"name": "Harmonic phonons and their coupling to the electrons by linear response in r²SCAN, without spin–orbit coupling, and then the isotropic Eliashberg equations, with an assumed μ* of 0.13, the conventional value (arXiv:cond-mat/9604124), which we take at the phonons' root mean square energy", "program": "dft", "known_error": "In our tests on 39 superconductors it gave 0.3 to 5.5 times the measured transition temperature, and typically 1.3 times, on 20 its λ was typically 1.5 times the value inferred from experiment, and a few metals that hardly superconduct, or don't, got transitions of up to 12 K."}, "notes": ["The mesh of phonons stands for a supercell 12 Å wide. The electrons' smearing of 0.4 eV, with which the phonons were calculated, can hide a weak charge-density wave. For the sums over the Fermi surface, the phonons and their coupling were interpolated onto a much denser mesh.", "Our own script gets the gap at 0 K, which is Δ and not 2Δ, from the isotropic transition by Mitrović's fit, the coherence length from that gap, and the penetration depth from λ and the plasma energy, as means over directions for a crystal without defects."], "caution": "Some of these results are doubtful; see the notes after them.", "values": {"electron_phonon_coupling_lambda": 0.45, "lambda_by_the_element_that_moves": {"Pd": 0.15, "S": 0.3}, "three_lowest_branches_share_of_lambda_percent": 19, "most_strongly_coupled_share_of_the_zone_that_gives_half_of_lambda_percent": 42, "superconducting_temperature_K": 0.69, "superconducting_temperature_at_other_mu_star_K": {"0.10": 1.4, "0.16": 0.3}, "superconducting_temperature_anisotropic_K": 0.69, "superconducting_temperature_by_mcmillans_formula_K": 0.84, "superconducting_temperature_by_allen_and_dynes_formula_K": 0.86, "superconducting_gap_meV": 0.1, "london_penetration_depth_nm": 65, "coherence_length_nm": 700, "sommerfeld_coefficient_with_phonon_enhancement_mJ_per_K2_per_mol_of_formula_units": 14, "states_of_both_spins_at_fermi_level_per_eV_per_atom": 0.37, "plasma_energy_eV": 3.6, "root_mean_square_fermi_speed_1e6_m_per_s": 0.51, "coupling_weighted_logarithmic_mean_phonon_energy_meV": 18, "coupling_weighted_root_mean_square_phonon_energy_meV": 26, "lambda_times_mean_square_phonon_energy_meV2": 300, "phonon_energy_below_which_half_of_lambda_lies_meV": 20, "highest_phonon_energy_meV": 65}, "structure": {"cell": {"a": 8.406, "c": 9.888}, "sites": [["Pd", "9d", 0.5, 0, 0.5], ["S", "6c", 0, 0, 0.101], ["S", "18f", 0.0361, 0.2705, 0.3681]], "relaxed_in": "r²SCAN", "starting_structure": "a calculated one from the Alexandria database"}, "ground_state": {"method": "r²SCAN", "program": "dft", "energy_above_hull_meV_per_atom": 57, "magnetic_order": "none"}, "notes_on_the_results": {"notes": ["The density of states is averaged over much less than 0.1 eV, and a mean over that range differs from it.", "The anisotropic transition temperature is from equations that let the gap vary over the Fermi surface, and follow the density of states away from the Fermi level. At a quarter of that temperature, the middle 90% of the states at the Fermi level have gaps of 0.083 to 0.119 meV, a spread of 35% of their mean. With a transition under 1 K, that spread is unsure, and isn't among the values.", "With an eighth of the points on the mesh for the Fermi surface, λ comes out within 1%, and the transition within 0.1 K. The full mesh's density of states is within 3% of the converged one. The phonons' own mesh wasn't refined."]}, "run_times": {"this_property": ["r²SCAN single point, 2 runs (11 atoms): 5 s (54 k-points) and 26 s (432 k-points) on 4 vCPUs (Intel Xeon).", "r²SCAN relaxation (11 atoms, 196 k-points, 3 steps): 7 s on 16 vCPUs (AMD EPYC).", "r²SCAN DFPT electron–phonon coupling with its ground state, Boltzmann resistivity and Eliashberg equations (11 atoms, 6×6×6 k-mesh, 2×2×2 q-mesh, 14×14×14 fine k- and q-mesh): 8.6 min on 60 vCPUs (Intel Xeon).", "Together these used 8.7 vCPU-hours."]}}